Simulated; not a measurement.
{"formula": "IrAsSe", "space_group": "Pbca", "property": "Bader charges", "method": {"name": "r²SCAN, with Bader's analysis of the density", "program": "our DFT code", "known_error": "In our tests on over 100 crystals, our DFT code's and VASP's mean charges of an element differed by 0.01 e in the median, and by about 0.3 e at most, in perchlorates, where our DFT code's match a calculation with all the electrons."}, "notes": ["A Bader charge is not an oxidation state: in a salt it's usually smaller, and in an alloy it also counts how the atoms share the space.", "Our own script averages the atoms' charges, and gives any maximum of the density on a bond between two like atoms of a non-metal or metalloid to those atoms.", "The values leave out spin–orbit coupling.", "The remaining notes are on the crystal's structure and ground state.", "The gap in r²SCAN is typically 20 to 30% too narrow, by our tests."], "structure": {"cell": {"a": 5.978, "b": 6.054, "c": 12.02}, "sites": [["Ir", "8c", 0.0066, 0.1816, 0.1251], ["As", "8c", 0.1251, 0.6849, 0.5672], ["Se", "8c", 0.1177, 0.0726, 0.3212]], "relaxed_in": "r²SCAN", "starting_structure": "a guess, made by putting other elements into another crystal's structure, and relaxing or resizing it with learned potentials"}, "values": {"mean_charges_e": {"Ir": -0.05, "As": 0.3, "Se": -0.25}, "mean_basin_volumes_Å3": {"Ir": 18.2, "As": 16.6, "Se": 19.5}}, "ground_state": {"method": "r²SCAN", "program": "our DFT code", "energy_above_hull_meV_per_atom": 25, "magnetic_order": "none"}, "notes_on_the_results": {"notes": ["The remaining notes are on the crystal's structure and ground state.", "The crystal lies 25 meV per atom above another structure of this formula, one from OQMD in space group Pca2_1."]}, "run_times": {"this_property": ["Our DFT code, r²SCAN single point with Bader charges (24 atoms, 100 k-points): 35 s on 16 vCPUs (Intel Xeon)."]}}